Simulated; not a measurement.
{"formula": "CsLi2P", "space_group": "Pmmn", "property": "band gap", "method": {"name": "HSE06, without phonons or spin–orbit coupling, but for the values that name the coupling", "program": "dft", "known_error": "In our tests on 150 semiconductors to which it gave 1 to 4 eV, HSE06 missed the measured gap by 0.3 eV on average, and was up to about 1 eV too narrow in ionic ones."}, "structure": {"origin_choice": 2, "cell": {"a": 4.348, "b": 6.85, "c": 6.62}, "sites": [["Cs", "2a", 0.25, 0.25, 0.0905], ["Li", "4e", 0.25, 0.065, 0.5759], ["P", "2b", 0.25, 0.75, 0.3783]], "relaxed_in": "r²SCAN+rVV10", "starting_structure": "a calculated one, made by putting other elements into a structure from the Materials Project or the Crystallography Open Database and relaxing it with the learned potential PET-OMat"}, "values": {"band_gap_eV": 1.65, "gap_type": "direct", "valence_top_at": "Γ", "conduction_bottom_at": "Γ", "least_direct_gap_eV": 1.65, "band_gap_with_spin_orbit_eV": 1.65}, "ground_state": {"method": "r²SCAN+rVV10", "program": "dft", "energy_above_hull_meV_per_atom": 0, "band_gap_eV": 1.33, "magnetic_order": "none"}, "notes_on_the_results": {"notes": ["Spin–orbit coupling doesn't change the gap in r²SCAN on this structure, and so is taken not to change HSE06's."]}, "run_times": {"this_property": ["HSE06 single point with band energies (8 atoms, 72 k-points, bands at 4 k-points): 8 s on 16 vCPUs (AMD EPYC).", "r²SCAN single point, 2 runs (8 atoms): 6 s (48 k-points) and 10 s (192 k-points) on 4 vCPUs (Intel Xeon).", "r²SCAN single point with band energies, 2 runs (8 atoms, 48 k-points): 5 s (bands at 4 k-points) and 11 s (bands at 87 k-points) on 4 vCPUs (Intel Xeon).", "r²SCAN+SOC single point with band energies (8 atoms, 48 k-points, with a search for the band edges over many further k-points): 8 s on 16 vCPUs (Intel Xeon).", "Together these used 6.4 vCPU-minutes.", "Of these, the runs added for a study of the band edges with spin–orbit coupling (methods run: r²SCAN, r²SCAN+SOC) used 4.3 vCPU-minutes.", "A calculation may also rest on runs that weren't added for it."]}}